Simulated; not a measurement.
{"material": "amorphous Si₀.₆Er₀.₄O₁.₈ on monolayer MoS₂", "family": "amorphous insulators on monolayer channels", "design": {"channel": "MoS2", "host": "Si", "guest": "Er", "share": 0.4, "nitrogen": 0}, "what": "one periodic stack of amorphous Si₀.₆Er₀.₄O₁.₈ and monolayer MoS₂, with two interfaces", "formula": "Er18Mo12H8O85S24Si27", "method": "A stack is periodic, with one perfect trigonal prismatic sheet of 12 formula units between the two faces of a film of the insulator. The film was melted and quenched alone by the learned potential PET-MAD, with every mass set to 25 u, and four hydrogens on each face, which extra anions balance (two H₂O in an oxide). Restraints kept it within 21 Å, the anions apart, and each hydrogen on an anion near its face. That potential, with D3's dispersion, laid the sheet on the film and set the stack's height. Then r²SCAN+rVV10 relaxed its atoms for up to about eight steps at Γ, and r²SCAN at one other k-point lined up the sheet and the film's middle by the potentials at their atoms. The insulator's edges are medians over 6 cells of the glass alone, which PET-MAD quenched and r²SCAN relaxed. They are from PBE0 with 1/ε∞ of exact exchange, in one snapshot of PET-MAD's zero-point and 300 K vibrations. The sheet is cut from the 2H crystal, as r²SCAN+rVV10 relaxes that. Its edges are the free sheet's in HSE06, each moved as spin–orbit coupling moves r²SCAN's. The code is our DFT code, but for the crystal, the spin–orbit shifts and the glass's ε∞, which are VASP's.", "check_against_measurements": {"summary": "This method failed its check, against 20 barriers for holes by photoemission on MoS₂ and WS₂ of one or more layers. A change of insulator was 1.31 eV off (root mean square), where 0.5 was allowed and predicting no change gives 1.28. The values were 1.0 eV off, and the worst, one each of TiO₂ and ZnO, 2.5 eV. Three changes of channel on silica were 0.95 eV off, against 0.57. Six conduction edges by internal photoemission were from 0.4 eV too low to 1.4 eV too high. These figures are from before hydrogen was tethered to the anions in the melt. The channel's gap, which the barrier for electrons subtracts, is unchecked, as are the density, the permittivity and the bonds.", "properties": {}}, "known_limit": "Where our DFT code holds a lanthanide's 4f shell in the core, it uses pslibrary's PAW files with an added f projector. That projector was set by agreement with VASP, so a repeat in VASP isn't wholly independent.", "caveats": ["The barriers rest on the dipoles of the film's faces, which the potential and the assumed amount of hydrogen set, and the standard errors leave that out. The potential feels no long-range field, and nothing keeps a film unpolarised. So a stack's barriers are for the film's middle, between faces whose own can differ by 2 eV. An insulator that is grown on a sheet may meet it quite differently, and its screening of the sheet's gap isn't included.", "A stack has a gap if r²SCAN gives it over 0.3 eV at its one k-point. The others are averaged in, and the mean is unsound if they are the majority.", "The learned potential treated Er as Y. DFT has Er with its 4f shell in the core, so the edges leave out any 4f levels.", "By our own rule, a cell is partly crystallised if its cations' strongest Bragg peak is over half a perfect crystal's. Glassy ones have 0.15 to 0.4 of it, and some lie between.", "The hybrid's gaps of these glasses can miss those of real films by about 2 eV either way. Silica's is 9.9 eV against a measured 8.9 (Afanas'ev and Stesmans, 2000).", "The quick quench leaves defects in some films, such as molecules of water, or silicon with under four anions."], "against_photoemission": "This very pair wasn't compared. In the check's SiO₂ on monolayer MoS₂, the insulator's conduction edge over the channel's valence edge is 1.41 eV above one group's measured value. In the check's SiO₂ on multilayer MoS₂, the insulator's conduction edge over the channel's valence edge is 0.97 eV above one group's measured value. This design may miss by another amount.", "this_stack": {"electron_barrier_ev": 2.682, "hole_barrier_ev": 2.707, "r2scan_gap_at_one_k_point_ev": 2.134}, "mean_of_all_stacks": {"electron_barrier_ev": 2.785, "hole_barrier_ev": 2.605, "percent_with_a_gap": 100.0}, "partly_crystallised": false, "strongest_bragg_peak_of_the_cations": 0.181, "closest_pair_across_without_hydrogen": {"atoms": "S–O", "angstrom": 2.99}, "hydrogens_on_no_anion": 0, "oxygens_with_two_or_more_hydrogens": 0, "silicons_with_under_four_anions": 0, "quench_ps": 14.1, "structure_from_learned_potential": {"lattice_angstrom": [[11.0, 0.0, 0.0], [-5.5, 9.526, 0.0], [0.0, 0.0, 26.8]], "sites_fractional": [["Mo", 0.1702, 0.6606, 0.0631], ["S", 0.836, 0.3254, 0.0059], ["S", 0.8372, 0.3274, 0.1219], ["Mo", 0.3374, 0.9927, 0.0631], ["S", 0.0032, 0.6594, 0.0051], ["S", 0.0038, 0.6603, 0.1213], ["Mo", 0.1705, 0.1595, 0.0627], ["S", 0.8363, 0.8274, 0.0056], ["S", 0.8365, 0.8258, 0.121], ["Mo", 0.3368, 0.4928, 0.0631], ["S", 0.0023, 0.1595, 0.0055], ["S", 0.0055, 0.1611, 0.1217], ["Mo", 0.5035, 0.8267, 0.0641], ["S", 0.1697, 0.4931, 0.0055], ["S", 0.1695, 0.4948, 0.1207], ["Mo", 0.5036, 0.3252, 0.0628], ["S", 0.1707, 0.9926, 0.0049], ["S", 0.171, 0.9938, 0.1208], ["Mo", 0.6696, 0.6594, 0.0632], ["S", 0.3371, 0.3264, 0.0046], ["S", 0.3374, 0.3249, 0.1202], ["Mo", 0.837, 0.994, 0.0643], ["S", 0.5038, 0.6611, 0.0054], ["S", 0.5032, 0.6589, 0.1214], ["Mo", 0.6699, 0.1595, 0.0644], ["S", 0.338, 0.8266, 0.0054], ["S", 0.3358, 0.8266, 0.1215], ["Mo", 0.8371, 0.4931, 0.0635], ["S", 0.5047, 0.1585, 0.0055], ["S", 0.5023, 0.1595, 0.1215], ["Mo", 0.0037, 0.8261, 0.063], ["S", 0.6708, 0.4933, 0.0054], ["S", 0.6694, 0.4931, 0.121], ["Mo", 0.0032, 0.3264, 0.0636], ["S", 0.6709, 0.994, 0.0071], ["S", 0.6701, 0.9933, 0.1226], ["O", 0.2511, 0.9138, 0.5277], ["O", 0.1634, 0.0418, 0.8287], ["Er", 0.1683, 0.395, 0.7846], ["O", 0.015, 0.838, 0.3142], ["Si", 0.0973, 0.4134, 0.5362], ["O", 0.1943, 0.7224, 0.6594], ["O", 0.9923, 0.8464, 0.4079], ["O", 0.4078, 0.5361, 0.7728], ["O", 0.3686, 0.7313, 0.7242], ["O", 0.6389, 0.9614, 0.8982], ["Er", 0.9788, 0.0224, 0.2853], ["O", 0.7917, 0.6127, 0.2694], ["O", 0.7473, 0.0004, 0.5516], ["O", 0.8641, 0.9359, 0.6426], ["Er", 0.9844, 0.5776, 0.6138], ["Er", 0.5189, 0.2901, 0.6103], ["O", 0.4065, 0.0668, 0.4504], ["O", 0.9362, 0.2815, 0.5395], ["Si", 0.3729, 0.9335, 0.4878], ["O", 0.1397, 0.5105, 0.4889], ["O", 0.034, 0.1958, 0.8248], ["Er", 0.0828, 0.6519, 0.4616], ["O", 0.6069, 0.1787, 0.6519], ["Er", 0.7004, 0.1605, 0.3406], ["O", 0.2179, 0.2394, 0.7405], ["O", 0.1921, 0.3384, 0.5466], ["O", 0.135, 0.5087, 0.5877], ["Si", 0.1864, 0.1784, 0.6841], ["O", 0.3445, 0.0068, 0.7468], ["O", 0.9269, 0.7394, 0.6489], ["O", 0.1501, 0.2046, 0.2598], ["O", 0.0942, 0.6891, 0.3749], ["O", 0.8172, 0.9476, 0.4341], ["Si", 0.0172, 0.5929, 0.8043], ["O", 0.5209, 0.8566, 0.6088], ["Si", 0.0045, 0.037, 0.8281], ["Er", 0.2633, 0.2663, 0.4833], ["Er", 0.7636, 0.9746, 0.7376], ["O", 0.8089, 0.971, 0.2369], ["O", 0.6416, 0.3563, 0.231], ["O", 0.0445, 0.6428, 0.2668], ["Si", 0.7483, 0.3702, 0.4432], ["O", 0.635, 0.4005, 0.4151], ["Si", 0.766, 0.2621, 0.6744], ["Si", 0.0923, 0.8304, 0.366], ["O", 0.5778, 0.0132, 0.7319], ["Er", 0.5976, 0.8268, 0.3918], ["O", 0.7913, 0.3853, 0.3125], ["O", 0.0288, 0.2437, 0.4474], ["O", 0.7254, 0.9466, 0.3283], ["O", 0.9853, 0.8484, 0.2267], ["Si", 0.0437, 0.2503, 0.3881], ["Si", 0.7276, 0.3943, 0.7708], ["O", 0.6042, 0.4421, 0.6732], ["Si", 0.2522, 0.0244, 0.5692], ["O", 0.3813, 0.3415, 0.3879], ["O", 0.3484, 0.4418, 0.3012], ["O", 0.7903, 0.3693, 0.7194], ["Si", 0.6737, 0.9459, 0.268], ["O", 0.6296, 0.7541, 0.7164], ["O", 0.9059, 0.9297, 0.869], ["O", 0.7168, 0.2107, 0.4335], ["Er", 0.1173, 0.8941, 0.7608], ["Si", 0.4624, 0.651, 0.7273], ["O", 0.3329, 0.1836, 0.5473], ["O", 0.9926, 0.7229, 0.8195], ["Si", 0.993, 0.9056, 0.639], ["O", 0.7683, 0.1112, 0.8113], ["Er", 0.0232, 0.4937, 0.3262], ["O", 0.9264, 0.2548, 0.3543], ["O", 0.5014, 0.9951, 0.8243], ["O", 0.4321, 0.5485, 0.6793], ["O", 0.9029, 0.4786, 0.4256], ["Si", 0.5801, 0.8854, 0.5529], ["O", 0.4574, 0.6161, 0.3776], ["Er", 0.7668, 0.7247, 0.8322], ["O", 0.3023, 0.4441, 0.2075], ["Er", 0.4638, 0.381, 0.7336], ["O", 0.9439, 0.951, 0.7734], ["O", 0.7089, 0.631, 0.5177], ["Si", 0.704, 0.4447, 0.2822], ["O", 0.0394, 0.0976, 0.3747], ["Er", 0.8975, 0.1487, 0.6099], ["O", 0.9516, 0.6233, 0.5329], ["O", 0.5181, 0.9655, 0.5166], ["Si", 0.2198, 0.373, 0.26], ["O", 0.7206, 0.3913, 0.5024], ["O", 0.1258, 0.5455, 0.8218], ["Si", 0.5231, 0.3399, 0.371], ["Si", 0.9604, 0.7222, 0.2664], ["O", 0.5316, 0.7946, 0.2572], ["Si", 0.4074, 0.0286, 0.3911], ["O", 0.0892, 0.0502, 0.471], ["Si", 0.7808, 0.5381, 0.5335], ["O", 0.5745, 0.2407, 0.7769], ["O", 0.644, 0.8453, 0.8106], ["O", 0.8632, 0.4479, 0.8069], ["O", 0.5, 0.5306, 0.5838], ["Er", 0.2757, 0.4402, 0.6213], ["Er", 0.8214, 0.1297, 0.4811], ["Er", 0.6708, 0.6402, 0.6442], ["O", 0.3412, 0.2608, 0.6589], ["O", 0.5481, 0.7424, 0.5228], ["O", 0.4938, 0.1802, 0.3606], ["Si", 0.3496, 0.4604, 0.3603], ["O", 0.0922, 0.67, 0.7474], ["O", 0.3103, 0.7991, 0.4534], ["O", 0.1858, 0.4022, 0.3772], ["O", 0.5091, 0.9645, 0.3796], ["Si", 0.5, 0.0646, 0.7706], ["O", 0.3522, 0.0352, 0.615], ["O", 0.4437, 0.4769, 0.4863], ["O", 0.1111, 0.4234, 0.2731], ["O", 0.2518, 0.9613, 0.3676], ["O", 0.6619, 0.5939, 0.8877], ["Si", 0.6335, 0.9696, 0.8384], ["O", 0.1512, 0.4801, 0.71], ["Si", 0.5426, 0.5896, 0.5254], ["Er", 0.4333, 0.9364, 0.6632], ["O", 0.6761, 0.5079, 0.7731], ["O", 0.7397, 0.4956, 0.5916], ["O", 0.0896, 0.9641, 0.5886], ["O", 0.6406, 0.0728, 0.2678], ["Si", 0.9824, 0.985, 0.4259], ["O", 0.8161, 0.1472, 0.6858], ["O", 0.8756, 0.3512, 0.6307], ["O", 0.0995, 0.2274, 0.6491], ["O", 0.1089, 0.0025, 0.6849], ["Si", 0.1965, 0.6428, 0.7095], ["O", 0.5805, 0.427, 0.3203], ["H", 0.925, 0.827, 0.1978], ["H", 0.3148, 0.5366, 0.2035], ["H", 0.6323, 0.2641, 0.2311], ["H", 0.5446, 0.7149, 0.2535], ["H", 0.1783, 0.0108, 0.8607], ["H", 0.8636, 0.1568, 0.826], ["H", 0.5894, 0.9975, 0.917], ["H", 0.6211, 0.5413, 0.9175]]}, "structure_after_r2scan": {"lattice_angstrom": [[11.0, 0.0, 0.0], [-5.5, 9.526, 0.0], [0.0, 0.0, 26.8]], "sites_fractional": [["Mo", 0.1498, 0.574, 0.055], ["S", 0.8164, 0.2402, 0.9975], ["S", 0.8169, 0.2408, 0.1139], ["Mo", 0.317, 0.9068, 0.0554], ["S", 0.983, 0.5739, 0.9969], ["S", 0.9836, 0.5736, 0.1138], ["Mo", 0.1503, 0.0739, 0.0552], ["S", 0.8173, 0.7416, 0.9976], ["S", 0.8174, 0.74, 0.1141], ["Mo", 0.3166, 0.4064, 0.0551], ["S", 0.9825, 0.073, 0.9973], ["S", 0.9847, 0.0744, 0.1141], ["Mo", 0.4834, 0.7404, 0.0557], ["S", 0.1495, 0.4064, 0.9969], ["S", 0.1492, 0.4071, 0.1128], ["Mo", 0.4833, 0.2404, 0.0551], ["S", 0.1501, 0.9067, 0.9971], ["S", 0.1509, 0.9075, 0.1136], ["Mo", 0.6505, 0.5739, 0.0556], ["S", 0.3165, 0.2401, 0.9966], ["S", 0.317, 0.2401, 0.1134], ["Mo", 0.8171, 0.9073, 0.0562], ["S", 0.4837, 0.5741, 0.9973], ["S", 0.4835, 0.5735, 0.1134], ["Mo", 0.6502, 0.0734, 0.0559], ["S", 0.3175, 0.7406, 0.997], ["S", 0.316, 0.7399, 0.1138], ["Mo", 0.8168, 0.4073, 0.0554], ["S", 0.484, 0.0734, 0.9972], ["S", 0.4831, 0.0741, 0.1137], ["Mo", 0.9838, 0.7403, 0.0555], ["S", 0.6505, 0.4077, 0.9971], ["S", 0.6497, 0.4066, 0.1137], ["Mo", 0.9829, 0.2398, 0.0554], ["S", 0.6507, 0.906, 0.9982], ["S", 0.6496, 0.9069, 0.1145], ["O", 0.2455, 0.9327, 0.5279], ["O", 0.1618, 0.0621, 0.8234], ["Er", 0.1712, 0.4237, 0.7846], ["O", 0.0268, 0.862, 0.3184], ["Si", 0.1049, 0.4393, 0.5382], ["O", 0.2025, 0.7491, 0.6592], ["O", 0.0257, 0.8781, 0.413], ["O", 0.4058, 0.5553, 0.7728], ["O", 0.3742, 0.755, 0.7248], ["O", 0.6618, 0.0166, 0.8952], ["Er", 0.9824, 0.0379, 0.2916], ["O", 0.7995, 0.6354, 0.2783], ["O", 0.7479, 0.0238, 0.5509], ["O", 0.8646, 0.9597, 0.6438], ["Er", 0.9899, 0.5968, 0.6188], ["Er", 0.5139, 0.3095, 0.6107], ["O", 0.4119, 0.0798, 0.4512], ["O", 0.9537, 0.2924, 0.5417], ["Si", 0.3665, 0.9443, 0.4889], ["O", 0.1271, 0.5329, 0.491], ["O", 0.0384, 0.2226, 0.8218], ["Er", 0.0723, 0.6741, 0.4658], ["O", 0.6053, 0.2006, 0.6498], ["Er", 0.7261, 0.1971, 0.3494], ["O", 0.2157, 0.2669, 0.7393], ["O", 0.2168, 0.3834, 0.5457], ["O", 0.1379, 0.5297, 0.5908], ["Si", 0.1838, 0.2025, 0.6834], ["O", 0.3405, 0.0275, 0.7455], ["O", 0.9307, 0.7629, 0.6531], ["O", 0.1498, 0.2278, 0.2765], ["O", 0.09, 0.6956, 0.3761], ["O", 0.8297, 0.9637, 0.4332], ["Si", 0.0133, 0.6167, 0.8017], ["O", 0.5295, 0.8851, 0.6122], ["Si", 0.0054, 0.0624, 0.8237], ["Er", 0.2702, 0.294, 0.4852], ["Er", 0.7593, 0.995, 0.7349], ["O", 0.8075, 0.9825, 0.2416], ["O", 0.6238, 0.3747, 0.2474], ["O", 0.0537, 0.6699, 0.2675], ["Si", 0.7404, 0.3797, 0.4574], ["O", 0.601, 0.3769, 0.4356], ["Si", 0.7648, 0.2847, 0.6717], ["Si", 0.1086, 0.8472, 0.3681], ["O", 0.5741, 0.0341, 0.7293], ["Er", 0.6192, 0.8486, 0.3841], ["O", 0.8126, 0.4109, 0.3163], ["O", 0.0547, 0.2791, 0.4482], ["O", 0.7797, 0.0111, 0.3344], ["O", 0.9797, 0.868, 0.2312], ["Si", 0.0668, 0.2813, 0.3888], ["Si", 0.7262, 0.4217, 0.7656], ["O", 0.5944, 0.4511, 0.675], ["Si", 0.2493, 0.045, 0.5691], ["O", 0.3822, 0.3527, 0.3908], ["O", 0.3785, 0.4673, 0.302], ["O", 0.7935, 0.4001, 0.7145], ["Si", 0.6955, 0.9823, 0.2789], ["O", 0.6347, 0.7715, 0.7191], ["O", 0.9061, 0.9534, 0.8642], ["O", 0.7411, 0.2357, 0.4421], ["Er", 0.1136, 0.9151, 0.7571], ["Si", 0.4657, 0.6724, 0.728], ["O", 0.3306, 0.2049, 0.5476], ["O", 0.985, 0.7461, 0.8147], ["Si", 0.9923, 0.9272, 0.6401], ["O", 0.7763, 0.1403, 0.8041], ["Er", 0.0458, 0.5205, 0.3221], ["O", 0.9504, 0.2947, 0.3572], ["O", 0.51, 0.0316, 0.8223], ["O", 0.4363, 0.5709, 0.6797], ["O", 0.8767, 0.5143, 0.438], ["Si", 0.5821, 0.9044, 0.5552], ["O", 0.4794, 0.6339, 0.382], ["Er", 0.7667, 0.7551, 0.8266], ["O", 0.3067, 0.4118, 0.2077], ["Er", 0.457, 0.3994, 0.7341], ["O", 0.9424, 0.9776, 0.7691], ["O", 0.7138, 0.643, 0.5216], ["Si", 0.7144, 0.4698, 0.2941], ["O", 0.0559, 0.1228, 0.378], ["Er", 0.8935, 0.1655, 0.6111], ["O", 0.9557, 0.6396, 0.5403], ["O", 0.5046, 0.967, 0.5192], ["Si", 0.2412, 0.393, 0.2637], ["O", 0.7183, 0.3952, 0.5179], ["O", 0.1207, 0.5684, 0.8204], ["Si", 0.5278, 0.3501, 0.3826], ["Si", 0.966, 0.7455, 0.2706], ["O", 0.5619, 0.8245, 0.2972], ["Si", 0.4235, 0.0427, 0.3928], ["O", 0.0865, 0.076, 0.4774], ["Si", 0.7851, 0.5539, 0.5418], ["O", 0.5726, 0.2667, 0.7708], ["O", 0.6458, 0.8768, 0.8092], ["O", 0.8596, 0.4715, 0.8026], ["O", 0.5045, 0.5399, 0.5867], ["Er", 0.28, 0.4601, 0.6221], ["Er", 0.848, 0.1467, 0.4825], ["Er", 0.6716, 0.6496, 0.6482], ["O", 0.3382, 0.2849, 0.658], ["O", 0.5552, 0.7577, 0.53], ["O", 0.509, 0.1986, 0.364], ["Si", 0.3705, 0.4827, 0.3614], ["O", 0.0963, 0.6975, 0.7459], ["O", 0.2965, 0.8131, 0.4531], ["O", 0.2063, 0.4314, 0.3746], ["O", 0.5353, 0.9884, 0.3846], ["Si", 0.4986, 0.0894, 0.7674], ["O", 0.3507, 0.0579, 0.6149], ["O", 0.4516, 0.4992, 0.4878], ["O", 0.1557, 0.474, 0.2704], ["O", 0.2728, 0.9676, 0.3649], ["O", 0.6607, 0.6255, 0.8818], ["Si", 0.6432, 0.0075, 0.8355], ["O", 0.1537, 0.5056, 0.7105], ["Si", 0.5483, 0.6052, 0.5289], ["Er", 0.4322, 0.9601, 0.6621], ["O", 0.6732, 0.534, 0.7696], ["O", 0.7474, 0.5239, 0.6005], ["O", 0.0867, 0.9834, 0.5891], ["O", 0.6526, 0.1008, 0.2781], ["Si", 0.9974, 0.008, 0.4283], ["O", 0.8141, 0.1704, 0.6854], ["O", 0.8754, 0.3682, 0.6275], ["O", 0.0979, 0.2507, 0.6473], ["O", 0.1106, 0.0278, 0.6847], ["Si", 0.2033, 0.6697, 0.7098], ["O", 0.6162, 0.4645, 0.3408], ["H", 0.908, 0.845, 0.2061], ["H", 0.311, 0.4895, 0.1898], ["H", 0.6188, 0.2846, 0.2447], ["H", 0.5203, 0.7416, 0.2765], ["H", 0.1817, 0.0359, 0.8554], ["H", 0.8718, 0.1884, 0.819], ["H", 0.6147, 0.0567, 0.9132], ["H", 0.6309, 0.5913, 0.9149]]}, "definitions": "The barrier for holes is the channel's valence edge less the insulator's, and that for electrons is the insulator's conduction edge less the channel's. By our own rule, the glass's valence edge passes over one filled level for every 20 anions, which in oxides usually puts it 0.2 to 0.7 eV under the highest, and with nitrogen can put it further. Its conduction edge passes over up to as many empty levels that are spread over fewer than ten atoms.", "run_times": ["r²SCAN and HSE06 on the channel in our DFT code, 2 runs (3 to 12 atoms): 8 to 30 s each on 16 vCPUs (AMD EPYC, Intel Xeon).", "melt, quench and vibrations of the glass with PET-MAD, 6 runs (112 atoms): 2,034 to 2,403 s each on 4 vCPUs (AMD EPYC).", "r²SCAN relaxation of the glass in our DFT code, 6 runs (112 atoms): 150 to 847 s each on 16 vCPUs (AMD EPYC, Intel Xeon).", "levels of the glass in our DFT code, once with HSE06 and twice with dielectric-dependent PBE0, 6 runs (112 atoms): 226 to 433 s each on 16 vCPUs (AMD EPYC).", "melt and quench of the film with PET-MAD, 16 runs (138 atoms): 1,962 to 2,757 s each on 4 vCPUs (AMD EPYC).", "relaxation of the sheet on the film with PET-MAD and D3, 16 runs (174 atoms): 314 to 803 s each on 4 vCPUs (AMD EPYC, Intel Xeon).", "r²SCAN+rVV10 relaxation of the stack in our DFT code, 16 runs (174 atoms): 73 to 427 s each on 16 vCPUs (AMD EPYC, Intel Xeon)."]}